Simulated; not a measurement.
{"formula": "K2GdF5", "space_group": "Pnma", "property": "magnetic ground state among collinear orders", "method": {"name": "r²SCAN", "program": "dft", "known_error": "On compounds whose moments are Gd's in our tests, it told rightly whether a magnet has a net moment or is an antiferromagnet in 74 of 88, and gave a net moment to 14 of the 68 antiferromagnets. Its competing phases and elements may have used one too. Put on one zero, their energies agreed within 0.13 meV per atom in nine of ten, but about one magnetic run in fifty ended in another state."}, "notes": ["The moments are spins alone, and a site's is that within a sphere whose radius is about 0.4 of its atom's shortest bond.", "The gap of a halide in r²SCAN is typically 25 to 35% too narrow, by our tests."], "caution": "Some of these results are doubtful; see the notes after them.", "structure": {"cell": {"a": 10.749, "b": 7.357, "c": 6.59}, "sites": [["K", "8d", 0.1711, 0.0035, 0.0341], ["Gd", "4c", 0.0034, 0.25, 0.5665], ["F", "4c", 0.0111, 0.25, 0.9037], ["F", "4c", 0.17, 0.25, 0.3652], ["F", "4c", 0.303, 0.25, 0.8344], ["F", "8d", 0.079, 0.5343, 0.6493]], "relaxed_in": "r²SCAN", "starting_structure": "a calculated one from the Materials Project"}, "values": {"magnetic_order": "antiferromagnetic", "kind_of_order_is_decided_in_this_method": false, "net_moment_μB_per_formula_unit": 0.0, "site_moments_μB": {"Gd": [6.84, -6.84]}, "list_of_orders": [{"order": "the ground state's order (spins opposed in all of the Gd–Gd pairs at 3.78 Å, none at 5.89 Å and none at 6.59 Å)", "energy_meV_per_magnetic_atom": -0.2}, {"order": "spins opposed in all of the Gd–Gd pairs at 3.78 Å, half at 5.89 Å and all at 6.59 Å", "energy_meV_per_magnetic_atom": -0.2}, {"order": "spins opposed in all of the Gd–Gd pairs at 3.78 Å, all at 5.89 Å and none at 6.59 Å", "energy_meV_per_magnetic_atom": -0.2}, {"order": "spins opposed in half of the Gd–Gd pairs at 3.78 Å, none at 5.89 Å and none at 6.59 Å", "energy_meV_per_magnetic_atom": -0.1}, {"order": "parallel spins", "energy_meV_per_magnetic_atom": 0}]}, "ground_state": {"method": "r²SCAN", "program": "dft", "energy_above_hull_meV_per_atom": 0}, "notes_on_the_results": {"notes": ["By their coarse meshes of k-points, the list's energies can be several meV off.", "The lowest orders that were compared lie within 1 meV per magnetic atom of each other, so in this method the crystal would order only below about 10 K, if at all, unless other pairs of spins couple more strongly.", "The magnetic order is undecided, since the lowest states are too close to rank with confidence. One of them has a net moment of 3.5 μB per formula unit, and the values are for another. Spins are opposed in all of the Gd–Gd pairs at 3.78 Å. The spins form alternating (010) layers, 3.7 Å apart.", "This is the lowest state found from 16 collinear starts. The list's distances and energies, per Gd, are from rougher runs with fewer k-points, on the structure relaxed from parallel spins. With the full k-points, and relaxed only where that promised a gain, this state lies 0.2 meV per Gd below parallel spins. Relaxing this order promised next to no gain, so its structure is the one to which the parallel start relaxed. The list leaves out further states, from −0.1 up."]}}